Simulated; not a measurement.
{"fragment": "SiCl3OH", "formula": "SiHOCl3", "covered_by": "O*, 16 in the cell, or 11.8 a nm²", "face": "Mo₃Si(110)", "about": "Part of a network of reactions for the thermal atomic layer deposition of Mo3Si on itself. The slab was cut from the crystal at rev-vdW-DF2's lattice (a = 4.891 Å), and is 6.7 Å thick, with its lowest 44% of atoms held and Si outermost. In rev-vdW-DF2 it had the lowest surface energy of 15 endings of 5 low-index faces that aren't polar, each in its smallest cell, at chemical potentials midway between those of the film's equilibria with its two neighbouring solids. In rev-vdW-DF2's tests of this slab with Cl, CO and an adatom, a finer k-mesh than the energies' moved an energy of adsorption by up to 0.008 eV (0.5%), a wider cell (where the site was the same) by 0.005 eV (0.3%), and more held layers by 0.05 eV (3.1%), where the percentages are of those energies' mean size.", "method": "Plane-wave PAW DFT in our DFT code. rev-vdW-DF2 made the structures and vibrations, from starts that learned potentials proposed, and r²SCAN+rVV10, optB88-vdW and RPBE are single points on those structures. optB88-vdW is close kin to rev-vdW-DF2, so their agreement shows little. RPBE has no dispersion, so it binds large fragments too weakly, to the slab and to each other. A star marks what is adsorbed. Energies are electronic, with no zero-point energy unless they say so. PET-MAD ran with D3 dispersion. The slab is Mo48Si24, with its lowest 32 atoms held, in a cell of 1.35 nm² by 25 Å, with a dipole correction. Its k-mesh is 2×2 shifted for structures and 3×3 shifted for energies, which are extrapolated from a Gaussian smearing of 0.2 eV. Each energy had a search for lower electronic states. rev-vdW-DF2's also tested for a magnet, and the other methods have spin only where it found one. In a bond or a structure the slab's atoms are marked (s) and the layer's (l), and z is from the slab's highest atom under the layer alone. Atoms count as bonded within 1.22 times the sum of their covalent radii plus 0.1 Å, and hollows of different stacking aren't told apart. Wavenumbers are with the slab held still, so by the reduced mass the stretch of a bond to one of its atoms is too low, by up to about half where that atom is much the lighter. The layer is held still too, so the stretch of a heavy atom's bond to one of its light atoms can be several times too low. The layer's copies are spectators, and whatever the equation names is added to them. Every structure has that same count, which stay whole on the slab but are arranged anew, and its energy is taken against the layer alone, as its own search arranged it, which needn't be the lowest way. What is added can squeeze the spectators into the rest of a small cell, which can cost more than on a wide face at this coverage. Only a metal atom that is added, bare or in a complex, may bond to spectators, and not if one of its ligands is their like. Any other bond to one counts as another species, and so as another step. Whether such a layer would form, or last at a process's temperature, isn't tested here.", "the_layer_alone_in_rev-vdW-DF2": {"copies_by_their_bonds": {"O to 2 Mo and 1 Si": 14, "O to 2 Si": 2}, "it_rebuilds_the_face": "It moves atoms of the slab by up to about 1.1 Å."}, "known_errors": ["Against 9 binding energies of H, O and small molecules on Ru, Rh and Ir, derived from measurements, the mean absolute error was 0.33 eV (29% of the mean size) in rev-vdW-DF2, 0.49 (43%) in r²SCAN+rVV10, 0.33 (29%) in optB88-vdW and 0.29 (25%) in RPBE. In rev-vdW-DF2, all of them were too strong. RPBE's error is mostly that of NH₃ and two alkanes, which it binds too weakly or not at all. In rev-vdW-DF2, 7 differences between them of over 0.2 eV (0.61 on average) were 25% off, and 100% had the right sign. So rev-vdW-DF2 missed our pass mark (0.2 eV and 25%, with differences under 50% off and 85% right in sign). Trends between faces are barely tested. No measured case had a halogen, a precursor or a large ligand, or was on Mo or a compound.", "That check is of clean faces. Among spectators only two values were checked, water's binding among O on Ru and CO's barrier to burning among O on Rh (with 0.44 of a layer, against the measured 0.5), and the mean absolute error was 0.18 eV (20% of the mean size) in rev-vdW-DF2, 0.33 (37%) in r²SCAN+rVV10, 0.18 (21%) in optB88-vdW and 0.27 (30%) in RPBE. These are too few for a pass.", "A lower arrangement may exist. A fragment that is no step's reactant has seldom had such a start.", "Of 161 random states and tops on covered faces, a search twice as long from another seed found one lower by over 0.1 eV for 29 (18%), by 1.12 eV at most, and only a higher one for 25. It found one for 1 of the 2 that had none.", "In 14 random cases with no spin in the narrower cells, VASP's r²SCAN+rVV10 gave the saddles' heights over their two ends within 0.008 eV of this program's on average (1.0% of their mean size), and 0.04 eV at worst."], "search": "The learned potential PET-MAD relaxed 112 starts, and then 64 changes to the lowest. The starts brought the free molecule down onto the layer or into a hole in it, or took its poses from the clean face, so a lower form may lie behind a barrier. Some were set aside, as it bonded to a spectator (17 starts). Another learned potential relaxed the lowest again. DFT relaxed 6 of the proposed structures.", "reaction": "SiCl3OH(g) → SiCl3OH*", "its_energy_eV": {"covered": {"rev-vdW-DF2": -0.94, "r²SCAN+rVV10": -1.0, "optB88-vdW": -1.12, "RPBE": 0.18, "range": "1.30 eV, 160% of their mean size (0.18 eV without RPBE)", "signs": "differ, but only by RPBE's"}, "clean": {"rev-vdW-DF2": -0.58, "r²SCAN+rVV10": -0.66, "optB88-vdW": -0.68, "RPBE": 0.25}}, "rise_from_the_clean_face_eV": {"rev-vdW-DF2": -0.36, "r²SCAN+rVV10": -0.34, "optB88-vdW": -0.45, "RPBE": -0.07, "range": "0.38 eV, 125% of their mean size (0.11 eV without RPBE)", "signs": "agree"}, "in_rev-vdW-DF2": {"bonded": "O to 1 Si", "bonded_on_the_clean_face": "O to 1 Mo", "bonds_to_the_slab_Å": {"O1–Si(s)": [1.86]}, "own_bonds_Å": {"O1–H2": 1.03, "O1–Si3": 1.7, "Si3–Cl4": 2.03, "Si3–Cl5": 2.02, "Si3–Cl6": 2.01}, "bader_charge_e": -0.0, "bader_charges_e": {"O1": -1.5, "H2": 0.64, "Si3": 2.97, "Cl4": -0.71, "Cl5": -0.7, "Cl6": -0.7}, "work_function_eV": {"the_layer_alone": 5.89, "with_it": 5.14}, "to_the_nearest_spectators_Å": ["H2–O(l) 1.66", "O1–O(l) 2.57", "O1–O(l) 2.65"], "structure_Å": "O1 0.00 0.00 1.55; H2 -0.99 0.30 1.48; Si3 0.48 -0.68 3.03; Cl4 -0.53 0.40 4.43; Cl5 -0.08 -2.61 3.09; Cl6 2.47 -0.44 3.16; Si(s) 0.87 0.21 -0.08; O(l) -2.53 0.68 1.01; O(l) 1.33 1.77 0.25; O(l) -1.40 -1.48 -0.15"}, "doubts": ["Some of these results are doubtful; see the notes after them."], "notes_on_the_results": {"doubts": ["SiCl3OH*, with the layer, moves an atom of the slab by about 1.13 Å, so it doesn't simply lie on the face as that was cut.", "On PET-MAD 17 of 112 starts of SiCl3OH* broke up, so it may split where it reaches the slab, as most of those starts put it in a ready hole in the layer. Its state is only the lowest that stayed whole."]}, "run_times": ["a search for a fragment's layers with the learned potential PET-MAD (104 atoms): 3,660 s on 16 vCPUs (AMD EPYC).", "anneals by molecular dynamics, and relaxations with a learned potential, and not DFT (88 atoms): 90 s on one shared H100.", "relaxations with a learned potential, and not DFT, 2 runs (88 to 94 atoms): 2 s each on one shared H100.", "rev-vdW-DF2 relaxation of a slab in our DFT code, 11 runs (88 to 94 atoms): 62 to 490 s each on 16 vCPUs (AMD EPYC, Intel Xeon).", "rev-vdW-DF2 single point on a slab in our DFT code, with a search for lower electronic states, 4 runs (88 to 94 atoms): 37 to 740 s each on 16 vCPUs (AMD EPYC, Intel Xeon).", "a search for a fragment's poses with the learned potential PET-MAD (78 atoms): 631 s on 16 vCPUs (AMD EPYC).", "a search for a fragment's poses among spectators with the learned potential PET-MAD (94 atoms): 810 s on 16 vCPUs (AMD EPYC).", "r²SCAN+rVV10 single point on a slab in our DFT code, with a search for lower electronic states, 2 runs (88 to 94 atoms): 389 to 532 s each on 16 vCPUs (Intel Xeon).", "optB88-vdW single point on a slab in our DFT code, with a search for lower electronic states, 2 runs (88 to 94 atoms): 67 to 113 s each on 16 vCPUs (Intel Xeon).", "RPBE single point on a slab in our DFT code, with a search for lower electronic states, 2 runs (88 to 94 atoms): 70 to 99 s each on 16 vCPUs (AMD EPYC, Intel Xeon).", "rev-vdW-DF2 force constants of an adsorbate by finite differences in our DFT code (94 atoms): 1,110 s on 16 vCPUs (Intel Xeon)."]}